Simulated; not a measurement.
{"formula": "Ca2InBi6", "space_group": "C2/m", "property": "relaxed structure and formation energy", "method": {"name": "r²SCAN+rVV10", "program": "our DFT code"}, "notes": ["A learned potential took the relaxation's first steps, and DFT finished it. No distortion of lower symmetry was looked for, except any that an order of spins or orbitals brings, so the crystal may be unstable against one.", "The values with spin–orbit coupling rest on a further run, with no atom moved. All the others leave it out. In our tests on six compounds, our DFT code and VASP differed by 0.01 eV per atom on average in the coupling's effect on the formation energy.", "The hull is built from a list of measured and predicted phases of these elements, in the same method. Most of those were relaxed by a learned potential and then loosely by DFT, which in a few left the potential's cell as it was.", "Without spin–orbit coupling, which lowers free atoms of Tl, Pb, Bi and Po, the cohesive energy is too high.", "The states at the Fermi level are averaged over about 0.1 eV.", "A label such as Bi1 counts that element's sites, in the structure's order.", "The formation energy is relative to fcc Ca, fcc In and rhombohedral Bi.", "Our list of phases has no other structure of this formula, so none was compared."], "structure": {"cell": {"a": 17.112, "b": 4.355, "c": 8.744, "beta": 121.41}, "sites": [["Ca", "4i", 0.4352, 0, 0.652], ["In", "2a", 0, 0, 0], ["Bi", "4i", 0.0965, 0, 0.6641], ["Bi", "4i", 0.2082, 0, 0.3172], ["Bi", "4i", 0.351, 0, 0.9935]], "relaxed_in": "r²SCAN+rVV10", "before_relaxation": {"source": "a calculated one from the Alexandria database", "space_group": "C2/m", "cell": {"a": 16.826, "b": 4.494, "c": 8.537, "beta": 118.24}, "sites": [["Ca", "4i", 0.4377, 0, 0.6629], ["In", "2a", 0, 0, 0], ["Bi", "4i", 0.095, 0, 0.6677], ["Bi", "4i", 0.2144, 0, 0.3244], ["Bi", "4i", 0.3406, 0, 0.9782]]}}, "values": {"formation_energy_eV_per_atom": -0.333, "energy_above_hull_meV_per_atom": 121, "cohesive_energy_eV_per_atom": 2.82, "band_gap_eV": 0.0, "states_at_fermi_level_per_eV_per_atom": 0.43, "unenhanced_sommerfeld_coefficient_mJ_per_K2_per_mol_of_atoms": 1.01, "density_g_per_cm3": 8.65, "volume_Å3_per_atom": 30.9, "magnetic_order": "none", "formation_energy_with_spin_orbit_eV_per_atom": -0.346, "band_gap_with_spin_orbit_eV": 0.0, "states_at_fermi_level_with_spin_orbit_per_eV_per_atom": 0.49, "dimensions_of_bonding": 3, "is_polar": false, "nearest_neighbours_Å": {"Bi–Bi": 3.04, "In–Bi": 3.18, "Ca–Bi": 3.33}, "neighbours": {"Ca": "8 Bi at 3.33 to 3.47 Å and 2 In at 3.42 Å [1 more Bi at 3.93 Å]", "In": "6 Bi (2 at 3.18 and 4 at 3.33 Å) and 4 Ca at 3.42 Å", "Bi1": "3 Bi (1 at 3.04 and 2 at 3.42 Å) and 4 Ca (2 at 3.33 and 2 at 3.47 Å)", "Bi2": "1 In at 3.18 Å, 4 Bi (2 at 3.21 and 2 at 3.50 Å) and 3 Ca (2 at 3.40 and 1 at 3.44 Å)", "Bi3": "4 Bi (2 at 3.21 and 2 at 3.42 Å), 2 In at 3.33 Å and 1 Ca at 3.34 Å [1 more Ca at 3.93 Å]"}, "lowest_mixture_of_other_formulas": [{"formula": "Ca5In2Bi6", "space_group": "Pbam", "share_of_atoms": 0.578, "formation_energy_eV_per_atom": -0.781, "structure_is_by_analogy": true}, {"formula": "Bi", "share_of_atoms": 0.378}, {"formula": "InBi", "space_group": "F-43m", "share_of_atoms": 0.044, "formation_energy_eV_per_atom": -0.04, "structure_is_from": "the Materials Project"}], "energy_above_that_mixture_meV_per_atom": 121}, "notes_on_the_results": {"notes": ["The InBi in the mixture lies 13 meV per atom below a measured form, which is in space group P4/nmm (COD 9008957).", "No moments survive from a start with parallel spins."], "on_the_method": {"known_error": "On compounds with a large volume per atom in our tests, it missed measured formation enthalpies by 0.06 eV per atom and volumes by 1.7% on average. Its competing phases and elements may have used any of our builds. Put on one zero, their energies agreed within 0.13 meV per atom in nine of ten, but about one magnetic run in fifty ended in another state."}}, "run_times": {"relaxation_and_ground_state": ["The learned potential PET-MAD, first guess at the structure, which DFT may not use (9 atoms): 16 s on 4 vCPUs (AMD EPYC).", "Our DFT code, r²SCAN+rVV10 single point, 2 runs (9 atoms): 12 s (120 k-points, light settings) and 15 s (36 k-points, spin-polarised) on 4 vCPUs (AMD EPYC).", "Our DFT code, r²SCAN+rVV10 single point, 2 runs (9 atoms): 8 s (120 k-points, spin-polarised, light settings) and 14 s (384 k-points) on 16 vCPUs (AMD EPYC).", "Our DFT code, r²SCAN+rVV10 relaxation, 2 runs (9 atoms, 135 k-points): 10 s (2 steps) and 11 s (9 steps) on 16 vCPUs.", "Our DFT code, r²SCAN+rVV10 single point with band energies (9 atoms, 200 k-points, bands at 241 k-points): 21 s on 16 vCPUs (AMD EPYC).", "Our DFT code, r²SCAN+rVV10 single point with density of states (9 atoms, 80 k-points, 640-point k-mesh for the density of states): 13 s on 16 vCPUs (AMD EPYC).", "Our DFT code, r²SCAN+rVV10+SOC single point with density of states (9 atoms, 80 k-points, 640-point k-mesh for the density of states): 41 s on 16 vCPUs (AMD EPYC).", "Together these used 34 vCPU-minutes."]}}